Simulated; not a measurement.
{"formula": "Al2W3O12", "space_group": "Pbcn", "property": "the optical frequencies, with the atoms that move in each", "method": {"name": "lattice dynamics at Γ, starting from the crystal as relaxed in B3LYP", "program": "our DFT code", "run_in": "B3LYP", "as_run": ["Our DFT code calculated the vibrations at Γ by perturbation theory in B3LYP, for the relaxed crystal. The force constants come from a coarser k-mesh than usual, and are corrected by the change that r²SCAN shows between the two."], "in_general": "The harmonic frequencies at the zone centre of the primitive cell are calculated in the ground state's own method and magnetic order, for a metal or an insulator. They leave out the longitudinal shift, anharmonicity and the rest of the zone, so they can't show that a crystal is stable. Against 15 or more crystals' measurements, r²SCAN's and HSE06's highest frequency was typically 2 or 3% off, more if soft. Our DFT code gives the force constants, or VASP the forces on displaced atoms, from which our own scripts take them. The scripts impose the crystal's symmetry and the acoustic sum rule, and find the modes."}, "notes": ["Our DFT code calculated the vibrations at Γ by perturbation theory in B3LYP, for the relaxed crystal. The force constants come from a coarser k-mesh than usual, and are corrected by the change that r²SCAN shows between the two."], "structure": {"cell": {"a": 12.827, "b": 9.153, "c": 9.228}, "sites": [["Al", "8d", 0.1179, 0.2502, 0.0318], ["W", "4c", 0, 0.5275, 0.25], ["W", "8d", 0.1443, 0.1083, 0.3865], ["O", "8d", 0.0235, 0.1858, 0.4384], ["O", "8d", 0.0704, 0.3608, 0.8724], ["O", "8d", 0.0893, 0.4145, 0.1545], ["O", "8d", 0.1397, 0.0834, 0.9145], ["O", "8d", 0.1618, 0.1442, 0.1986], ["O", "8d", 0.2458, 0.1864, 0.4922]], "relaxed_in": "B3LYP", "starting_structure": "a calculated one from the Materials Project"}, "values": {"lowest_optical_vibration_at_Γ_in_cm⁻¹": 51, "highest_vibration_at_Γ_without_the_longitudinal_shift_in_cm⁻¹": 1057}, "notes_on_the_results": {"notes": ["Optical vibrations at Γ in cm⁻¹, each with the element that has the largest share of its kinetic energy: 51 (77% O), 57 (60% W), 59 (66% W), 60 (51% O), 65 (66% W), 72 (65% W), 72 (61% W), 73 (52% O), 77 (53% W), 79 (51% W), 79 (65% W), 82 (72% W), 92 (53% W), 93 (84% O), 93 (67% W), 94 (74% O), 94 (50% O), 94 (63% W), 94 (64% W), 100 (64% W), 102 (68% W), 109 (66% O), 110 (69% W), 112 (61% W), 113 (56% O), 114 (58% W), 118 (63% O), 124 (51% O), 124 (75% W), 124 (76% W), 127 (78% W), 127 (75% W), 130 (57% W), 132 (53% W), 133 (68% W), 135 (72% W), 135 (75% W), 152 (80% O), 155 (69% W), 159 (60% W), 162 (76% O), 162 (58% W), 162 (71% O), 164 (56% O), 166 (96% O), 176 (84% O), 183 (68% O), 194 (77% O), 195 (87% O), 198 (83% O), 201 (86% O), 208 (89% O), 210 (82% O), 216 (76% O), 219 (78% O), 222 (80% O), 226 (90% O), 227 (90% O), 228 (87% O), 231 (86% O), 238 (91% O), 242 (89% O), 250 (87% O), 251 (91% O), 255 (89% O), 266 (95% O), 270 (78% O), 277 (71% O), 278 (71% O), 280 (94% O), 280 (80% O), 286 (90% O), 287 (84% O), 289 (81% O), 291 (76% O), 294 (90% O), 294 (83% O), 297 (80% O), 298 (77% O), 299 (84% O), 301 (80% O), 301 (76% O), 303 (81% O), 303 (85% O), 307 (85% O), 308 (88% O), 311 (88% O), 315 (86% O), 315 (87% O), 318 (93% O), 321 (76% O), 322 (81% O), 325 (88% O), 325 (91% O), 333 (91% O), 336 (76% O), 337 (79% O), 337 (88% O), 344 (88% O), 345 (76% O), 346 (80% O), 348 (87% O), 348 (90% O), 352 (82% O), 353 (74% O), 358 (72% O), 361 (84% O), 362 (93% O), 362 (84% O), 363 (71% O), 367 (96% O), 369 (69% O), 370 (79% O), 371 (94% O), 374 (71% O), 374 (92% O), 377 (84% O), 382 (57% O), 389 (79% O), 391 (94% O), 392 (63% O), 393 (79% O), 393 (72% O), 396 (83% O), 398 (89% O), 398 (77% O), 400 (53% O), 401 (97% O), 403 (68% Al), 403 (72% Al), 406 (56% O), 407 (58% O), 408 (53% Al), 412 (57% Al), 413 (54% O), 414 (55% Al), 414 (52% Al), 415 (65% O), 419 (67% O), 420 (51% Al), 422 (55% O), 422 (47% Al), 429 (51% O), 440 (52% O), 442 (51% Al), 453 (71% Al), 454 (49% Al), 456 (73% Al), 457 (63% Al), 461 (70% Al), 491 (66% Al), 501 (70% Al), 503 (70% Al), 825 (89% O), 828 (89% O), 829 (89% O), 831 (89% O), 831 (89% O), 835 (89% O), 837 (89% O), 839 (89% O), 842 (89% O), 843 (89% O), 850 (89% O), 875 (89% O), 879 (90% O), 883 (90% O), 884 (90% O), 886 (90% O), 889 (90% O), 892 (90% O), 894 (90% O), 894 (90% O), 895 (90% O), 897 (91% O), 897 (90% O), 897 (90% O), 899 (90% O), 903 (91% O), 904 (91% O), 905 (90% O), 905 (90% O), 987 (92% O), 996 (94% O), 1000 (96% O), 1014 (96% O), 1018 (97% O), 1026 (96% O), 1028 (97% O), 1029 (97% O), 1033 (98% O), 1034 (98% O), 1037 (93% O), 1038 (97% O), 1038 (94% O), 1039 (98% O), 1046 (96% O), 1047 (97% O), 1050 (95% O), 1053 (99% O), 1057 (100% O). In a polar crystal these are the transverse frequencies.", "Each element's frequency in cm⁻¹, if one of its atoms moved in every primitive cell, all in step, with the other atoms held, as a root mean square over sites and directions: Al 399, W 320 and O 579. The root mean square of all the frequencies at Γ, with the three acoustic ones as zero, is 523 cm⁻¹."]}, "run_times": {"this_calculation": ["Our DFT code, B3LYP DFPT Γ-point phonons with their ground state (68 atoms, 4 k-points): 2.0 h on 32 vCPUs (AMD EPYC).", "Our DFT code, r²SCAN DFPT Γ-point phonons with their ground state, 2 runs (68 atoms): 2.5 min (4 k-points) and 4.8 min (8 k-points) on 16 vCPUs (AMD EPYC).", "Together these used 65 vCPU-hours."]}}